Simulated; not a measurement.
{"what": "One O atom of 25 eV hits a rearranged form of amorphous SiO₂ with F, along the normal, as an ion from a plasma would", "aimed_at": "a point 0.1 Å from the highest Si atom", "series": "Other records change one of the energy, the projectile, the angle, the aim and the surface.", "method": "Born–Oppenheimer dynamics on r²SCAN forces from plane-wave PAW DFT in VASP, at a cutoff of 400 eV, with the PAW files O_GW_new, Si_GW, H_GW and F_GW_new, the Γ point, Gaussian smearing of 0.08 eV and no dipole correction. Our script moved the atoms by velocity Verlet, with a varying time step. The slab was relaxed in r²SCAN, to forces of 0.12 eV/Å, and starts at rest, with no thermal or zero-point motion. The O arrives as a neutral atom with 25 eV far from the surface, and stands for an ion that has been neutralised on its way in. It starts spin-polarised, and the total spin is free to change. A lower spin is tried as it nears an atom, and is taken once it's the lower state, with the difference going into the projectile's motion. The atoms at the slab's back are on weak springs, with friction and a mass of at least 16 daltons, so that they take up the shock as a deep solid would. Atoms over 6.8 Å to the side of the first contact have a weaker friction, which takes up what would have spread sideways, unless the projectile has touched them or they're off their sites. Spin-polarised states are tried as atoms come loose. They're also tried every 70 steps while a bond is broken. From 59 fs on, up to 32 more trials come every four steps while a recoil of B, C, N, O, S, Se, Mo or W that has been torn from its bonds has no moment, or has come back with a high spin (when a lower one is tried), and up to 20 of them every ten steps while a bond is broken and there's no spin. A torn recoil counts as loose. If a trial's state is lower, and the atom or group that gains the moment is loose, that gets the difference back as motion, having been pulled back by too high a state. Otherwise the difference is lost. Whatever comes clear of the slab is taken out of the cell, and its energy is corrected for the rest of its way by calculating it and the slab apart. The run ends 60 fs after the last atom had 1 eV or was on its way out, or at a limit of time or steps. It goes on for up to 510 fs after the hardest collision while a halogen, or a projectile heavier than He, is driven in and most of the energy is potential, since it may then rebound. If a bond has changed, an atom other than H is over 2 Å from its place, or the slab has gained or lost an atom, it's then relaxed with its back held, which is a sudden quench. But this flight was stopped early, at 131 fs, and wasn't relaxed, so its greatest and closest values are those up to then. Any fall to another spin state that VASP made by itself, between trials, counts in the total's error.", "surface": "The slab was cut from a glass that the learned potential PET-MAD-S 1.6 quenched from the melt, and that r²SCAN+rVV10 relaxed to zero stress. Its lower part is held, and the cut bonds there are capped with H or OH. That potential chose which silanols to condense, and annealed the top, and r²SCAN+rVV10 then chose among several forms. F took the place of every silanol's OH, and one Si bears two. This is one patch of 1.5 nm² of one glass, whose sites differ from each other and from other patches'. It has strained small rings, and hollows about 5 Å deep. Its highest filled level lies at its back. All that, and any count in its name, describes the surface as it was first made. A further search with nothing added, on learned potentials and then in DFT, found a rearranged form, which is the start here. Its energy against the first, in eV a cell, is -1.61 in r²SCAN+rVV10, -1.81 in RPBE and -1.60 in rev-vdW-DF2. Back bonds broken: 3 Si–O. New ones: 3 Si–O. A real surface needn't have this form. For this impact it was repeated sideways, to 2 times the area. The cell is Si₅₈O₁₀₈F₁₂H₁₂, over 290 Å², and 10.7 Å thick. Here only 38 atoms count as its back, and the rest are free.", "known_errors": "This is one trajectory, and no yield or mean. The first collision changes smoothly with the aim and the energy, but what leaves and what damage stays can change wholly with a shift of a few tenths of an Å, as a real surface's vibrations would bring. The surface is undamaged, where one under a plasma is soon disordered. The electrons stay in their ground state, so an ion's neutralisation energy and any heating of the electrons are left out. Along the part of its path that lies no more than 1 Å outside the slab, Lindhard and Scharff's formula puts the projectile's loss to them at 1.2 eV (5% of its energy), which is only a rough guide for so slow an atom, and ignores the slab's gap, which should lessen it. A real atom needs spin–orbit coupling to change its total spin, and so may well keep it through a collision in which this one loses it. The usual cells' sizes and frictions were tested with the learned potential NEP89 and a ZBL repulsion, on 780 impacts of Ar at 25 to 75 eV on 13 surfaces, against cells of about 800 to 1,500 atoms, which for the amorphous ones were wider but no deeper. The projectile's fate was the same in 97%, and the energy that it kept differed by a mean 0.4% of the impact's. Where either cell lost an atom off its top, both lost as many in about 70%. The counts of broken bonds differed by 28% of their mean. This sort of impact hasn't been checked against measurements.", "doubts": ["Some of these results are doubtful; see the notes after them."], "depths": "Depths count down from the host's top, which is the highest atom of its own elements in the slab at rest, outside any loose molecule, and are negative above that. Bonds are judged by distance.", "first_atoms_near_the_line_of_flight_in_r²SCAN": [{"atom": "F", "depth_Å": -0.84, "off_the_line_by_Å": 0.89, "bonded_to": "1 Si", "its_shortest_bond_Å": 1.57, "Bader_charge_e": -0.82}, {"atom": "Si", "depth_Å": 0.43, "off_the_line_by_Å": 0.1, "bonded_to": "3 O and 1 F", "its_shortest_bond_Å": 1.57, "Bader_charge_e": 3.24}, {"atom": "O", "depth_Å": 0.0, "off_the_line_by_Å": 1.64, "bonded_to": "2 Si", "its_shortest_bond_Å": 1.61, "Bader_charge_e": -1.61}, {"atom": "O", "depth_Å": 0.82, "off_the_line_by_Å": 1.48, "bonded_to": "2 Si", "its_shortest_bond_Å": 1.61, "Bader_charge_e": -1.61}], "outcome_in_r²SCAN": "The O is reflected, and keeps 5.49 eV (22.0% of its energy). Nothing else leaves within 131 fs. The computing time ran out before the impact was over, so the slab wasn't relaxed.", "the_trajectory_in_r²SCAN": {"fs": 131, "steps": 133, "the_projectile's_greatest_depth_Å": -0.62, "its_closest_approaches_Å": {"F": 1.17, "O": 1.63, "Si": 1.24}, "falls_to_a_lower_electronic_state": ["0.18 eV at 34 fs", "0.10 eV at 38 fs, of which 0.10 went back into motion"], "what_came_clear": [{"what": "O", "through": "the top", "clear_after_fs": 121, "kinetic_energy_far_away_eV": 5.49, "degrees_from_the_normal": 74, "turned_by_degrees": 106, "cost_of_the_rest_of_its_way_when_taken_out_eV": 0.01}], "greatest_kinetic_energy_of_one_of_the_slab's_atoms_eV": {"O": {"in_the_trajectory": 1.58, "from_a_head-on_collision_of_two_free_atoms": 25.0}, "Si": {"in_the_trajectory": 5.75, "from_a_head-on_collision_of_two_free_atoms": 23.12}, "F": {"in_the_trajectory": 6.12, "from_a_head-on_collision_of_two_free_atoms": 24.82}}, "where_the_energy_is_at_the_end_eV": {"the_motion_of_all_that_left": 5.49, "the_motion_of_all_that_stayed": 6.12, "potential_energy": 12.51, "taken_up_by_friction": 0.59, "lost_in_changes_of_electronic_state": 0.18, "lost_by_the_total's_error": 0.1}, "some_steps": {"columns": ["fs", "the projectile's depth, Å", "its kinetic energy, eV", "its nearest atom, Å", "the slab's kinetic energy, eV", "the potential energy, eV"], "rows": [[0.5, -3.55, 25.02, "F 2.85", 0.0, -0.02], [4.1, -2.92, 24.95, "F 2.26", 0.0, 0.04], [7.8, -2.3, 23.76, "F 1.71", 0.02, 1.19], [11.6, -1.67, 20.87, "F 1.27", 0.3, 3.77], [15.9, -1.06, 15.66, "F 1.27", 4.43, 4.83], [19.5, -0.69, 6.43, "Si 1.24", 8.33, 10.28], [22.8, -0.62, 5.14, "Si 1.40", 12.67, 7.06], [30.4, -0.76, 5.6, "O 1.69", 10.72, 8.64], [53.2, -1.18, 5.8, "F 2.67", 6.73, 12.26], [76.2, -1.57, 5.46, "F 2.62", 8.38, 10.78], [91.7, -1.83, 5.35, "F 2.16", 7.87, 11.46], [115.1, -2.34, 5.5, "F 2.84", 6.42, 12.5]]}}, "the_hardest_collision": {"about": "The step with the greatest force on the projectile, before anything had left. Its potential energy counts from the slab at rest and the projectile far away, and is a single point in each method on r²SCAN's structures.", "fs": 19.5, "depth_Å": -0.69, "nearest_atom": "Si", "distance_Å": 1.24, "r²SCAN_force_eV_per_Å": 47.4, "the_projectile's_kinetic_energy_eV": 6.43, "potential_energy_eV": {"r²SCAN": 10.28, "r²SCAN+rVV10": 10.21, "PBEsol": 9.3, "RPBE": 10.48}, "the_methods'_spread": "1.18 eV, which is 5% of the impact's energy"}, "starting_structure": {"about": "36 atoms at and beneath the first contact, relaxed in r²SCAN. All places are in Cartesian Å, with x and y from the aim, and z from the host's top. The line of flight crosses x = y = 0 at z = -0.43.", "cell": [[11.864, 12.041, 0.0], [-12.232, 12.041, 0.0], [0.0, 0.0, 24.7]], "r²SCAN_gap_on_these_k-points_eV": 6.52, "atoms": ["F 0.50 -0.74 0.84", "F -3.69 2.02 0.21", "O -1.56 0.50 0.00", "Si -0.09 -0.03 -0.43", "F 3.45 0.91 -0.51", "Si -2.84 1.12 -0.76", "O 0.88 1.19 -0.82", "O 2.52 3.25 -1.22", "O -3.81 -0.07 -1.27", "Si 2.33 1.65 -1.35", "F -3.66 -2.64 -1.39", "O -0.21 -1.11 -1.64", "O -2.27 1.99 -1.99", "O -3.66 4.17 -2.00", "Si -3.74 -1.34 -2.26", "Si 2.75 4.45 -2.29", "O 1.31 5.00 -2.78", "Si -2.58 3.32 -2.86", "O 2.48 1.29 -2.91", "Si -0.78 -1.40 -3.13", "O -1.18 4.07 -3.13", "O -5.10 -1.45 -3.13", "O -2.39 -1.25 -3.16", "O 4.81 0.17 -3.39", "O -0.34 -2.90 -3.55", "O 3.59 3.91 -3.60", "Si 0.00 5.01 -3.73", "Si 3.38 0.58 -4.04", "O -0.12 -0.36 -4.19", "O -3.24 2.88 -4.27", "O -4.75 0.74 -4.32", "Si -0.84 -4.14 -4.48", "O 2.50 -0.69 -4.56", "Si 1.06 -0.43 -5.29", "O 1.18 0.94 -6.14", "O 0.75 -1.59 -6.35"]}, "notes_on_the_results": {"doubts": ["The run reached its limit of computing time at 131 fs, while an atom was still fast or loose or might rebound, so more might yet have happened."]}, "run_times": ["r²SCAN relaxation in VASP, 2 runs (190 atoms): 3,731 to 4,796 s each on 32 vCPUs (AMD EPYC, Intel Xeon).", "single points of a free atom or molecule in VASP, in several spin states (r²SCAN) (1 atoms): 85 s on 16 vCPUs (AMD EPYC).", "a leg of a r²SCAN trajectory in VASP, 12 runs (191 atoms): 7,388 to 49,325 s each on 32 vCPUs (AMD EPYC, Intel Xeon).", "single points in VASP (r²SCAN, r²SCAN+rVV10, PBEsol, RPBE), 2 runs (190 to 191 atoms): 523 to 1,447 s each on 32 vCPUs (AMD EPYC, Intel Xeon).", "single points of a free atom or molecule in VASP, in several spin states (r²SCAN, r²SCAN+rVV10, PBEsol, RPBE) (1 atoms): 234 s on 16 vCPUs (AMD EPYC).", "r²SCAN single point in VASP, with Bader's charges by critic2 (190 atoms): 680 s on 32 vCPUs (AMD EPYC)."]}